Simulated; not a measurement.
{"title": "The residual resistivity of Ni3Al (L12) with vacancies on sites of Al, 5.8 for each 100 of all its sites, which is 23% of its Al sites", "composition, at.%": {"Al": 20.4, "Ni": 79.6}, "the perfect crystal": "Ni3Al (L12), Pm-3m (221)", "series": ["The residual resistivity of Ni3Al (L12) with vacancies on sites of Al", "The residual resistivity of Ni3Al (L12) with defects, about 6 for each 100 of all the crystal's sites", "The residual resistivity of aluminides with vacancies on sites of Al, about 6 for each 100 of all the crystal's sites"], "method": "The Kubo–Greenwood formula, summed by our own script on the levels and velocities of plane-wave PAW DFT in VASP 6.6.1, in PBEsol, r²SCAN and LDA, all on structures that PBEsol relaxed at 400 eV on 2×2×2 k-points. Each method has one self-consistent run on each cell, on 8 other inequivalent k-points, at 400 eV, with a Gaussian smearing of 0.1 eV and the PBE PAW datasets Al and Ni. The moments are collinear and began parallel, but were free to turn over, and no other magnetic order was tried. Each spin's resistivity is fitted alone, and the two are combined in parallel, as if no spin flipped. PBEsol comes first, since r²SCAN tends to overestimate metals' moments. Since weak moments are easily lost, each run's charge first settled without spin, and moments of 0.4 μB on each Ni then had 20 steps of plain mixing, before Pulay's. The atoms' relaxation lacked that care, and may have had smaller moments or none. A periodic cell conducts perfectly by itself, so each one's conductivity, as a mean over directions, was summed with an added scattering rate η of 0.1 to 0.5 eV (a Lorentzian's half width), and fitted to 1/(ρ + aη) + cη. The result is the cells' mean ρ, and the extrapolation is our own. The atoms are at rest, so it leaves out phonons, as well as grain boundaries, surfaces, spin–orbit coupling and localisation beyond the cell.", "structures found by": "Three supercells of different shapes each had 52 Al and 156 Ni sites. In each, 12 random Al atoms were taken out. Each cell was shaken and relaxed on the learned potential PET-MAD, and PBEsol then relaxed its atoms and its cell. The disorder is frozen in, and wasn't annealed. We didn't calculate whether the crystal would hold so much, or would hold it in this form, so a real film may instead have other defects, clusters or a second phase.", "our tests": "We compared about 680 of our results with about 3 defects for each 100 sites, in PBEsol, with the dilute limit by another method and program, which they needn't match exactly. In hosts with ample carriers, about 530 defects with no spin gave a median of 0.99 times that limit, with four fifths between 0.78 and 1.22 times, and all between 0.3 and 2.5. Another 70 weak scatterers, whose limit is under 5 µΩ·cm, gave 0.8 to 2.3 times, and 34 that were run with spin 0.2 to 1.9. In semimetals and other hosts with few carriers, 46 gave 0.1 to 3.3 times. That leaves out the cases that we call unresolved and ten whose guests lay in another place, and no larger amount was compared. The functionals share these errors, so their spread is no bound on them.", "lab check": "This method narrowly passed its lab check on crystals. r²SCAN (or PBEsol, for three with moments) was off by a factor of 1.32 on average, where our limit for passing is 1.35, against the measured residual resistivities of 21 crystals with 2 to 26% of vacancies or solutes. It gave 0.6 to 1.3 times the measured value, but 3.5 times for one nitride whose perfect crystal is unstable. It put in the right order all ten pairs that differ only in amount, and whose measured values differ by over 20%. None had interstitials or exchanged atoms, and none was of NiAl, TiN, Ru, Mo, Rh or Ir.", "doubts": ["Its moments began parallel, and its electrons' spins never flip. Unaligned moments or spin–orbit coupling could raise the value. r²SCAN tends to overestimate metals' moments.", "Some of these results are doubtful; see the notes after them."], "results": {"PBEsol": {"the residual resistivity, in µΩ·cm": 29.3, "the same from each cell alone, µΩ·cm": [29.9, 30.2, 27.8], "the same from η of 0.2 to 0.6 eV, µΩ·cm": 35.0, "the same for each spin alone, along the starting moments and against them, as a mean over the cells with spin, µΩ·cm": [59, 59], "the same for the perfect crystal, which should give zero, µΩ·cm": 3.1, "the perfect crystal's for each spin alone, µΩ·cm": [5.5, 7.1], "states at the Fermi level, per eV and atom": 0.89, "the perfect crystal's states there": 0.9, "mean and largest size of an atom's moment, μB": [0.28, 0.69], "each cell's net moment and the sum of its atoms' moments' sizes, μB": [[55.2, 56.0], [55.1, 55.9], [54.7, 55.5]]}, "r²SCAN": {"the residual resistivity, in µΩ·cm": 29.4, "the same from each cell alone, µΩ·cm": [29.2, 30.9, 28.1], "the same from η of 0.2 to 0.6 eV, µΩ·cm": 34.8, "the same for each spin alone, along the starting moments and against them, as a mean over the cells with spin, µΩ·cm": [52, 68], "the same for the perfect crystal, which should give zero, µΩ·cm": 2.1, "the perfect crystal's for each spin alone, µΩ·cm": [3.9, 4.8], "states at the Fermi level, per eV and atom": 0.61, "the perfect crystal's states there": 0.55, "mean and largest size of an atom's moment, μB": [0.35, 0.79], "each cell's net moment and the sum of its atoms' moments' sizes, μB": [[67.2, 68.8], [66.7, 68.3], [67.4, 69.0]]}, "LDA": {"the residual resistivity, in µΩ·cm": 27.7, "the same from each cell alone, µΩ·cm": [28.7, 27.4, 26.9], "the same from η of 0.2 to 0.6 eV, µΩ·cm": 33.1, "the same for each spin alone, along the starting moments and against them, as a mean over the cells with spin, µΩ·cm": [55, 56], "the same for the perfect crystal, which should give zero, µΩ·cm": 4.2, "the perfect crystal's for each spin alone, µΩ·cm": [8.0, 8.7], "states at the Fermi level, per eV and atom": 1.1, "the perfect crystal's states there": 1.2, "mean and largest size of an atom's moment, μB": [0.24, 0.6], "each cell's net moment and the sum of its atoms' moments' sizes, μB": [[45.7, 46.5], [45.6, 46.4], [44.9, 45.7]]}}, "the methods' range, as % of their mean": 6, "the resistivity over the number of defects for each 100 of all the sites, µΩ·cm": {"PBEsol": 5.1, "r²SCAN": 5.1, "LDA": 4.8}, "the relaxed cells, in PBEsol": {"density, g/cm³": 7.76, "the perfect crystal's density, g/cm³": 7.77, "swelling over the perfect crystal with as many sites, % by volume (unsure by 0.5 points or more)": -2.9, "the largest principal strain of any cell against the perfect crystal, at equal volumes, % (unsure by up to 2 points)": 1.1, "rms move of the atoms from their sites, Å": 0.06, "shortest and typical distance from an atom of the first element to the nearest of the second, Å": {"Al–Al": [3.37, 3.44], "Al–Ni": [2.41, 2.44], "Ni–Ni": [2.33, 2.42]}}, "the first cell": {"vectors, Å": [[0.002, -10.445, -6.949], [-0.002, -6.964, 10.424], [-13.94, 0.001, 0.004]], "atoms, Å": [["Al", -10.43, -13.93, 0.02], ["Al", -10.43, -13.95, 3.45], ["Al", -10.43, -10.41, -3.46], ["Al", -10.42, -10.44, 0.01], ["Al", -10.37, -10.39, 3.53], ["Al", -10.46, -10.47, 6.98], ["Al", -10.43, -6.96, -3.49], ["Al", -10.45, -6.95, 3.51], ["Al", -10.43, -3.46, -0.06], ["Al", -10.43, -3.55, 3.49], ["Al", -10.46, -6.97, 10.4], ["Al", -6.97, -10.44, -3.49], ["Al", -6.94, -10.41, 0.03], ["Al", -6.98, -10.48, 3.49], ["Al", -6.95, -6.96, 0.0], ["Al", -6.94, -6.94, 6.97], ["Al", -6.99, -3.54, -0.01], ["Al", -6.97, -3.47, 3.47], ["Al", -6.94, -17.37, 3.46], ["Al", -3.5, -13.89, 0.02], ["Al", -3.52, -10.48, 0.04], ["Al", -3.49, -10.47, 6.92], ["Al", -3.51, -6.93, -3.51], ["Al", -3.51, -6.98, 0.0], ["Al", -3.49, -6.95, 3.5], ["Al", -3.56, -6.97, 6.92], ["Al", -3.51, -3.48, -0.01], ["Al", -3.51, -3.49, 3.47], ["Al", -3.49, -6.97, 10.39], ["Al", -0.02, -13.92, 0.03], ["Al", -13.94, -13.94, 3.46], ["Al", 0.0, -10.46, -3.49], ["Al", -0.01, -10.43, 0.02], ["Al", -13.93, -10.42, 3.5], ["Al", -0.02, -10.45, 6.92], ["Al", -0.03, -6.97, -3.47], ["Al", -0.02, -6.98, -0.01], ["Al", -13.93, -6.95, 3.47], ["Al", -13.94, -3.49, 3.49], ["Al", -0.03, -17.4, 3.47], ["Ni", -10.42, -12.18, 1.76], ["Ni", -8.64, -13.93, 1.73], ["Ni", -8.65, -12.21, 0.01], ["Ni", -10.42, -12.19, 5.22], ["Ni", -8.63, -13.94, 5.21], ["Ni", -8.64, -12.24, 3.49], ["Ni", -10.44, -8.64, -1.7], ["Ni", -8.69, -10.42, -1.72], ["Ni", -8.66, -8.66, -3.48], ["Ni", -10.43, -8.65, 1.72], ["Ni", -8.68, -10.43, 1.75], ["Ni", -8.71, -8.64, 0.01], ["Ni", -10.43, -8.63, 5.32], ["Ni", -8.63, -10.45, 5.3], ["Ni", -8.66, -8.63, 3.52], ["Ni", -10.45, -8.65, 8.61], ["Ni", -8.66, -3.5, -1.8], ["Ni", -8.67, -8.71, 6.96], ["Ni", -10.44, -5.27, -1.71], ["Ni", -8.68, -6.96, -1.76], ["Ni", -8.63, -5.26, -3.48], ["Ni", -10.45, -5.27, 1.69], ["Ni", -8.71, -6.96, 1.75], ["Ni", -8.73, -5.28, -0.02], ["Ni", -10.43, -5.29, 5.31], ["Ni", -8.67, -6.96, 5.27], ["Ni", -8.67, -5.29, 3.5], ["Ni", -10.43, -15.72, 1.67], ["Ni", -8.7, -6.95, 8.64], ["Ni", -8.64, -5.18, 6.97], ["Ni", -10.45, -1.75, 1.73], ["Ni", -8.71, -3.51, 1.73], ["Ni", -8.7, -1.74, -0.03], ["Ni", -10.43, -12.2, -1.72], ["Ni", -8.66, -13.93, -1.7], ["Ni", -8.71, -12.19, -3.47], ["Ni", -10.44, -8.69, -5.23], ["Ni", -8.7, -10.43, -5.23], ["Ni", -8.66, -15.63, 3.46], ["Ni", -6.97, -12.26, 1.75], ["Ni", -5.26, -13.92, 1.78], ["Ni", -5.27, -12.22, 0.03], ["Ni", -6.97, -12.24, 5.25], ["Ni", -5.29, -13.93, 5.2], ["Ni", -5.29, -12.3, 3.49], ["Ni", -6.95, -8.67, -1.78], ["Ni", -5.21, -10.44, -1.76], ["Ni", -5.22, -8.7, -3.5], ["Ni", -6.96, -8.66, 1.79], ["Ni", -5.21, -10.47, 1.84], ["Ni", -5.22, -8.71, 0.02], ["Ni", -6.97, -8.71, 5.23], ["Ni", -5.25, -10.48, 5.17], ["Ni", -5.26, -8.7, 3.5], ["Ni", -6.96, -8.73, 8.66], ["Ni", -5.28, -3.5, -1.78], ["Ni", -5.28, -8.76, 6.93], ["Ni", -6.96, -5.26, -1.81], ["Ni", -5.25, -6.97, -1.8], ["Ni", -5.3, -12.18, 6.92], ["Ni", -6.98, -5.27, 1.77], ["Ni", -5.25, -6.97, 1.79], ["Ni", -5.24, -5.24, -0.01], ["Ni", -6.96, -5.21, 5.22], ["Ni", -5.3, -6.96, 5.18], ["Ni", -5.27, -5.24, 3.48], ["Ni", -6.95, -15.57, 1.75], ["Ni", -5.24, -6.94, 8.69], ["Ni", -5.29, -5.15, 6.96], ["Ni", -6.97, -1.73, 1.72], ["Ni", -5.24, -3.49, 1.74], ["Ni", -5.24, -1.75, -0.02], ["Ni", -6.96, -12.19, -1.72], ["Ni", -5.27, -13.9, -1.72], ["Ni", -5.2, -12.15, -3.49], ["Ni", -6.95, -8.64, -5.21], ["Ni", -5.18, -10.43, -5.2], ["Ni", -5.22, -15.56, 3.48], ["Ni", -3.52, -12.21, 1.87], ["Ni", -1.78, -13.92, 1.78], ["Ni", -1.77, -12.17, 0.03], ["Ni", -3.52, -12.19, 5.09], ["Ni", -1.8, -13.92, 5.16], ["Ni", -1.78, -12.19, 3.48], ["Ni", -3.51, -8.74, -1.78], ["Ni", -1.8, -10.45, -1.77], ["Ni", -1.8, -8.73, -3.49], ["Ni", -3.51, -8.74, 1.82], ["Ni", -1.8, -10.45, 1.81], ["Ni", -1.79, -8.73, 0.01], ["Ni", -3.52, -8.75, 5.17], ["Ni", -1.79, -10.45, 5.16], ["Ni", -1.76, -8.7, 3.49], ["Ni", -3.51, -8.72, 8.66], ["Ni", -1.71, -3.48, -1.73], ["Ni", -1.75, -8.7, 6.93], ["Ni", -3.5, -5.22, -1.75], ["Ni", -1.77, -6.97, -1.74], ["Ni", -1.76, -12.18, 6.92], ["Ni", -3.49, -5.22, 1.74], ["Ni", -1.75, -6.96, 1.74], ["Ni", -1.74, -5.2, -0.01], ["Ni", -3.51, -5.21, 5.23], ["Ni", -1.74, -6.96, 5.25], ["Ni", -1.73, -5.22, 3.48], ["Ni", -3.51, -15.62, 1.76], ["Ni", -1.75, -6.97, 8.63], ["Ni", -1.76, -5.23, 6.96], ["Ni", -3.49, -1.73, 1.74], ["Ni", -1.73, -3.48, 1.71], ["Ni", -1.72, -1.77, -0.02], ["Ni", -3.5, -12.16, -1.75], ["Ni", -1.75, -13.92, -1.72], ["Ni", -1.77, -12.17, -3.48], ["Ni", -3.5, -8.67, -5.25], ["Ni", -1.8, -10.45, -5.19], ["Ni", -1.79, -15.66, 3.46], ["Ni", 0.0, -12.17, 1.76], ["Ni", -12.19, -13.93, 1.73], ["Ni", -12.19, -12.18, 0.02], ["Ni", 0.0, -12.19, 5.19], ["Ni", -12.19, -13.93, 5.2], ["Ni", -12.17, -12.17, 3.48], ["Ni", -0.02, -8.72, -1.74], ["Ni", -12.18, -10.44, -1.73], ["Ni", -12.19, -8.69, -3.47], ["Ni", 0.0, -8.7, 1.75], ["Ni", -12.16, -10.42, 1.76], ["Ni", -12.17, -8.68, 0.0], ["Ni", 0.0, -8.66, 5.25], ["Ni", -12.17, -10.43, 5.23], ["Ni", -12.17, -8.67, 3.5], ["Ni", -0.02, -8.68, 8.65], ["Ni", -12.24, -3.47, -1.72], ["Ni", -12.22, -8.66, 6.96], ["Ni", -0.01, -5.2, -1.71], ["Ni", -12.18, -6.96, -1.7], ["Ni", -12.2, -5.23, -3.47], ["Ni", -13.94, -5.19, 1.69], ["Ni", -12.17, -6.96, 1.7], ["Ni", -12.19, -5.22, -0.01], ["Ni", -0.01, -5.26, 5.27], ["Ni", -12.2, -6.96, 5.3], ["Ni", -12.19, -5.24, 3.49], ["Ni", -0.02, -15.71, 1.69], ["Ni", -12.22, -6.97, 8.62], ["Ni", -12.21, -5.27, 6.97], ["Ni", 0.0, -1.77, 1.71], ["Ni", -12.2, -3.49, 1.69], ["Ni", -12.23, -1.75, -0.03], ["Ni", 0.0, -12.18, -1.72], ["Ni", -12.19, -13.95, -1.7], ["Ni", -12.18, -12.21, -3.47], ["Ni", -0.02, -8.7, -5.22], ["Ni", -12.19, -10.45, -5.22], ["Ni", -12.2, -15.69, 3.45]]}, "notes_on_the_results": {"doubts": ["The perfect crystal should give zero, but gives 3.1 µΩ·cm in PBEsol and 4.2 µΩ·cm in LDA, as the fit can take low transitions between a crystal's own bands for scattering. This value may be too high by about as much.", "Any ferromagnetism of this crystal is weak, depends on the functional, and may not be the real crystal's."]}, "run_times": ["relaxations with the learned potential PET-MAD, and not DFT, 4 runs (196 to 208 atoms): 27 to 98 s each on 4 vCPUs (AMD EPYC, Intel Xeon).", "PBEsol test for moments, in VASP, 4 runs (196 to 208 atoms): 1,898 to 3,632 s each on 32 vCPUs (AMD EPYC).", "PBEsol relaxation, in VASP, 4 runs (196 to 208 atoms): 1,809 to 7,743 s each on 32 vCPUs (AMD EPYC, Intel Xeon).", "r²SCAN single point with optical matrix elements, in VASP, 6 runs (196 to 208 atoms): 10,093 to 15,632 s each on 32 vCPUs (AMD EPYC, Intel Xeon).", "PBEsol single point with optical matrix elements, in VASP, 6 runs (196 to 208 atoms): 6,521 to 10,419 s each on 32 vCPUs (AMD EPYC, Intel Xeon).", "LDA single point with optical matrix elements, in VASP, 6 runs (196 to 208 atoms): 4,674 to 10,078 s each on 32 vCPUs (AMD EPYC, Intel Xeon)."]}